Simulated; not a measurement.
{"formula": "CsSbCl4", "space_group": "C2/m", "property": "Bader charges", "method": {"name": "r²SCAN+rVV10, with Bader's analysis of the density", "program": "our DFT code", "known_error": "In our tests on over 100 crystals, our DFT code's and VASP's mean charges of an element differed by 0.01 e in the median, and by about 0.3 e at most, in perchlorates, where our DFT code's match a calculation with all the electrons."}, "notes": ["Sites are numbered by element in the order of the structure's list, and are given only where an element's atoms differ by 0.05 e or more.", "A Bader charge is not an oxidation state: in a salt it's usually smaller, and in an alloy it also counts how the atoms share the space.", "Our own script averages the atoms' charges, and gives any maximum of the density on a bond between two like atoms of a non-metal or metalloid to those atoms.", "The values leave out spin–orbit coupling.", "The remaining notes are on the crystal's structure and ground state.", "The gap of a halide in r²SCAN+rVV10 is typically 25 to 35% too narrow, by our tests.", "With spin–orbit coupling a gap in r²SCAN+rVV10 is usually too narrow, so it needn't be nearer the real one than the gap without."], "values": {"mean_charges_e": {"Cs": 0.88, "Sb": 1.7, "Cl": -0.65}, "charges_of_unlike_sites_e": {"Cl1": -0.66, "Cl2": -0.61, "Cl3": -0.66}, "mean_basin_volumes_Å3": {"Cs": 36.8, "Sb": 20.7, "Cl": 31.0}}, "structure": {"cell": {"a": 12.369, "b": 7.308, "c": 8.882, "beta": 115.18}, "sites": [["Cs", "4i", 0.1146, 0, 0.3674], ["Sb", "4i", 0.3856, 0, 0.1093], ["Cl", "4g", 0, 0.2398, 0], ["Cl", "4i", 0.4238, 0, 0.6488], ["Cl", "8j", 0.1775, 0.2454, 0.7525]], "relaxed_in": "r²SCAN+rVV10", "starting_structure": "a calculated one from the Alexandria database"}, "ground_state": {"method": "r²SCAN+rVV10", "program": "our DFT code", "energy_above_hull_meV_per_atom": 8, "magnetic_order": "none"}, "run_times": {"this_property": ["Our DFT code, r²SCAN+rVV10 single point with Bader charges (12 atoms, 120 k-points): 15 s on 16 vCPUs (Intel Xeon)."]}}